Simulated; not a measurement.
{"formula": "Y2Se2S", "space_group": "C2/m", "property": "electric field gradients and quadrupole couplings", "method": {"name": "r²SCAN+rVV10", "program": "dft", "known_error": "In our tests on 74 crystals, 83 quadrupole couplings of various elements lay typically 10% from the measured ones, and within 25% four times in five, though small ones can be far off."}, "notes": ["The gradients are for atoms at rest. Vzz is the tensor's principal value of largest size. A coupling is the size of eQVzz/h, for the isotope's tabulated quadrupole moment Q (Stone, IAEA, INDC(NDS)-0833, 2021). A site's number counts its element's sites in the structure's order.", "The remaining notes are on the crystal's structure and ground state.", "The gap in r²SCAN+rVV10 is typically 20 to 30% too narrow, by our tests."], "caution": "Some of these results are doubtful; see the notes after them.", "structure": {"cell": {"a": 12.86, "b": 5.709, "c": 8.277, "beta": 112.2}, "sites": [["Y", "4i", 0.0141, 0, 0.2811], ["Y", "4i", 0.3268, 0, 0.9033], ["Se", "4i", 0.1648, 0, 0.0754], ["Se", "4i", 0.4904, 0, 0.7583], ["S", "4i", 0.1523, 0, 0.6073]], "relaxed_in": "r²SCAN+rVV10", "starting_structure": "a calculated one from the Alexandria database"}, "values": {"sites": {"Y1": {"Vzz_1e21_V_per_m2": -2.95, "asymmetry": 0.68}, "Y2": {"Vzz_1e21_V_per_m2": -5.31, "asymmetry": 0.6}, "Se1": {"Vzz_1e21_V_per_m2": -4.93, "asymmetry": 0.51}, "Se2": {"Vzz_1e21_V_per_m2": 5.41, "asymmetry": 0.6}, "S": {"Vzz_1e21_V_per_m2": -0.55, "asymmetry": 0.99, "isotope": "33S", "quadrupole_coupling_size_MHz": 0.921, "highest_NQR_line_MHz": 0.531}}}, "ground_state": {"method": "r²SCAN+rVV10", "program": "dft", "energy_above_hull_meV_per_atom": 73, "magnetic_order": "none"}, "notes_on_the_results": {"notes": ["By Löwdin's projections, S's p orbital along the axis of Vzz holds 1.64 electrons, and the two across it 1.58 each on average. These counts move charge from anions to cations, so they compare only between sites with like neighbours, and to about 0.03 electron. In our tests an imbalance of under 0.2 electron followed the gradient poorly.", "Where the asymmetry is near 1, Vzz's sign and axis say little.", "The remaining notes are on the crystal's structure and ground state.", "The crystal lies 73 meV per atom above another structure of this formula, one built by analogy with a form of Sm₂Se₂S, in space group Cmcm."]}, "run_times": {"this_property": ["r²SCAN+rVV10 single point with electric field gradients (10 atoms, 180 k-points): 10 s on 16 vCPUs (AMD EPYC).", "r²SCAN+rVV10 single point (10 atoms, 180 k-points): 12 s on 16 vCPUs (AMD EPYC).", "Together these used 5.9 vCPU-minutes."]}}